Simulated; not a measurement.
{"material": "V(110) on ZrO₂(001) (tetragonal zirconia structure)", "family": "metal films on oxides and halides", "design": {"metal": "V(110)", "substrate": "t-ZrO2(001)"}, "interface": "V(110) on ZrO₂(001) (tetragonal zirconia structure)", "metal_structure": "bcc", "model": "A clean film on a clean face, at 0 K. It is strained to a common cell with at least six of its atoms to a layer, and never to a smaller one or a multiple of that, even where the two lattices match, so it usually meets the face at many different sites. The work of adhesion is the work to part them, or twice the metal's surface energy if that is less. The contact angle follows from it by the Young–Dupré equation.", "method": "r²SCAN+rVV10 with PAW at 450 eV, in the DFT code. The learned potential PET-MAD searched for the face's reconstruction and the film's placing, and DFT relaxed the lowest that it found, with the ceramic's lower half held and the film's outer layers rigid. There is no dipole correction. Each material's crystal and surface energy, and an insulator's band edges, were calculated once beforehand, and aren't among this design's timed runs.", "check_against_measurements": {"summary": "The work of adhesion was compared with published wetting, mostly read at second hand (Harding 1970, Ogino 1973, Li 1992, Gladkikh 2015, and others). Nearly all is of liquid drops, whose works were divided by 0.78, the median ratio of the liquids' measured tensions to the calculated surface energies. On 46 pairs, changes were 0.73 J/m² off, against 0.84 for predicting none, but changes of substrate alone were no better than predicting none, and Fe, Co and Ni on silica came out about 1 J/m² too low. So the least change is supported only for a change of metal. A single contact angle, fitted to all pairs, does better, at 0.60. Pairs that reacted in the laboratory were left out, though some are allowed here, such as Ti on MgO. The angle was not scored, and the height and the barrier are unchecked. Three pairs that were found later, on Y₂O₃ and BaTiO₃, were missed by 0.4 to 0.6 J/m², and leave those figures nearly as they are. Only 16 of the listed crystals were compared, so the rest are unchecked, as are films of Sb, Bi and compounds.", "properties": {"work of adhesion": {"bar": "missed, with an error in a change of 0.73 J/m² where at most 0.45 was allowed, and 73% of signs right where 80% were needed", "least_change_taken_as_resolved": "0.8 J/m²"}}, "failed": {"a work of adhesion's change between two substrates": "an error in a change of 0.68 J/m², against a bar of 0.45 and 0.60 for predicting no change"}}, "caution": "Some of these results are doubtful; see the notes after them.", "work_of_adhesion_J_per_m2": 2.99, "work_to_part_J_per_m2": 2.99, "work_to_part_before_sides_relax_J_per_m2": 4.64, "work_to_part_by_PET_MAD_J_per_m2": 2.65, "given_back_as_sides_relax_J_per_m2": {"film": 0.22, "ceramic": 1.42}, "contact_angle_degrees": 89, "metal_surface_energy_J_per_m2": 2.92, "ceramic_surface_energy_mean_of_both_faces_J_per_m2": 1.67, "first_layer_above_highest_ceramic_atom_angstrom": 1.29, "first_layer_to_nearest_ceramic_atom": {"V–O": {"least_angstrom": 1.97, "mean_angstrom": 2.05, "film_atoms": 10, "film_atoms_near_the_least": 10, "near_means_within_angstrom": 0.35}, "V–Zr": {"least_angstrom": 2.8, "mean_angstrom": 2.97, "film_atoms": 10, "film_atoms_near_the_least": 8, "near_means_within_angstrom": 0.35}}, "in_the_top_angstrom_of_a_cell_of_the_bare_face": "1 O and 1 Zr", "area_angstrom2": 64.6, "film_principal_strains": [0.0325, -0.0013], "angle_as_laid_between_film_shortest_in_plane_bond_and_face_shortest_repeat_degrees": 15.9, "k_mesh": [5, 2, 1], "electron_barrier_with_HSE06_edges_eV": 1.02, "ceramic_HSE06_gap_on_its_mesh_eV": 5.71, "barrier_range_over_the_middle_atoms_eV": 0.38, "barrier_definition": "The bulk's HSE06 conduction edge, lined up on the electrostatic potential at the slab's middle atoms, less the slab's r²SCAN+rVV10 Fermi level. The range is the span of those atoms' line-ups. That span is between single sites of a thin, relaxed slab, and isn't the mean's error. In 173 test designs the innermost atoms alone moved the mean by at most about 0.25 eV.", "bulk_HSE06_and_r2SCAN_edges_seconds_on_16_CPUs": 43, "structure_relaxed_by_PET_MAD": {"cell_angstrom": [[3.593, 3.593, 0.0], [-7.187, 10.78, 0.0], [0.0, 0.0, 28.639]], "elements": ["O", "O", "O", "O", "O", "Zr", "Zr", "Zr", "Zr", "Zr", "O", "O", "O", "O", "O", "O", "O", "O", "O", "O", "Zr", "Zr", "Zr", "Zr", "Zr", "O", "O", "O", "O", "O", "O", "O", "O", "O", "O", "Zr", "Zr", "Zr", "Zr", "Zr", "O", "O", "O", "O", "O", "O", "O", "O", "O", "O", "Zr", "Zr", "Zr", "Zr", "Zr", "O", "O", "O", "O", "O", "V", "V", "V", "V", "V", "V", "V", "V", "V", "V", "V", "V", "V", "V", "V", "V", "V", "V", "V", "V", "V", "V", "V", "V", "V", "V", "V", "V", "V", "V", "V", "V", "V", "V", "V", "V", "V", "V", "V", "V"], "positions_angstrom": [[-1.832, 7.185, 5.5], [-1.832, 10.779, 5.5], [-5.426, 10.779, 5.5], [1.761, 3.592, 5.5], [-1.832, 3.592, 5.5], [-3.631, 7.185, 6.444], [-3.631, 10.779, 6.444], [3.556, 3.592, 6.444], [-0.037, 3.592, 6.444], [-0.037, 7.185, 6.444], [-3.624, 8.982, 7.387], [-3.624, 12.576, 7.387], [-0.031, 1.795, 7.387], [-0.031, 5.389, 7.387], [-0.031, 8.982, 7.387], [-1.818, 7.186, 8.101], [-1.818, 10.779, 8.101], [-5.412, 10.779, 8.101], [1.775, 3.592, 8.101], [-1.818, 3.592, 8.101], [-1.796, 8.983, 9.085], [-5.389, 8.983, 9.085], [-5.389, 12.576, 9.085], [1.798, 5.389, 9.085], [-1.796, 5.389, 9.085], [-3.594, 8.984, 10.118], [-3.594, 12.577, 10.118], [-0.0, 1.797, 10.118], [-0.0, 5.39, 10.118], [-3.594, 5.39, 10.118], [-1.814, 7.196, 10.73], [-1.799, 10.779, 10.677], [-5.394, 10.793, 10.678], [1.803, 3.592, 10.729], [-1.811, 3.565, 10.76], [-3.604, 7.168, 11.704], [-3.58, 10.796, 11.652], [-3.561, 14.413, 11.684], [0.018, 3.605, 11.698], [-0.019, 7.151, 11.724], [-3.68, 9.024, 12.769], [-3.652, 12.591, 12.766], [-0.042, 1.807, 12.81], [-0.296, 5.35, 12.672], [-0.126, 8.971, 12.787], [-1.963, 7.191, 13.354], [-1.859, 10.824, 13.213], [-5.477, 10.784, 13.223], [1.673, 3.636, 13.355], [-2.032, 3.517, 13.428], [-1.986, 9.061, 14.189], [-5.441, 9.006, 14.277], [1.88, 1.76, 14.195], [1.903, 5.368, 14.374], [-1.919, 5.374, 14.255], [-3.575, 8.245, 15.444], [-3.741, 13.408, 15.427], [0.23, 2.007, 15.567], [-0.036, 5.4, 15.187], [-0.34, 8.818, 15.552], [3.226, 7.854, 16.797], [2.575, 5.38, 17.09], [5.392, 6.38, 16.861], [0.918, 9.076, 17.038], [3.87, 10.195, 16.783], [-0.432, 13.258, 16.81], [-1.053, 10.691, 16.719], [1.682, 11.648, 16.848], [-2.657, 14.532, 16.721], [0.319, 15.572, 16.802], [4.588, 8.294, 18.936], [3.933, 5.793, 18.954], [3.231, 3.27, 18.9], [2.483, 9.758, 18.924], [1.735, 7.231, 18.952], [1.007, 13.692, 18.856], [0.253, 11.174, 18.893], [-0.444, 8.66, 18.936], [-1.114, 15.126, 18.858], [-1.852, 12.612, 18.863], [3.176, 7.767, 21.034], [2.457, 5.252, 21.034], [5.332, 6.33, 21.034], [1.02, 9.205, 21.034], [3.895, 10.283, 21.034], [-0.418, 13.158, 21.034], [-1.136, 10.642, 21.034], [1.739, 11.72, 21.034], [-2.574, 14.595, 21.034], [0.301, 15.673, 21.034], [4.613, 8.306, 23.138], [3.895, 5.791, 23.138], [3.176, 3.276, 23.138], [2.457, 9.744, 23.138], [1.739, 7.228, 23.138], [1.02, 13.697, 23.138], [0.301, 11.181, 23.138], [-0.418, 8.666, 23.138], [-1.136, 15.134, 23.138], [-1.855, 12.619, 23.138]]}, "structure_relaxed_by_DFT": {"cell_angstrom": [[3.593, 3.593, 0.0], [-7.187, 10.78, 0.0], [0.0, 0.0, 28.639]], "elements": ["O", "O", "O", "O", "O", "Zr", "Zr", "Zr", "Zr", "Zr", "O", "O", "O", "O", "O", "O", "O", "O", "O", "O", "Zr", "Zr", "Zr", "Zr", "Zr", "O", "O", "O", "O", "O", "O", "O", "O", "O", "O", "Zr", "Zr", "Zr", "Zr", "Zr", "O", "O", "O", "O", "O", "O", "O", "O", "O", "O", "Zr", "Zr", "Zr", "Zr", "Zr", "O", "O", "O", "O", "O", "V", "V", "V", "V", "V", "V", "V", "V", "V", "V", "V", "V", "V", "V", "V", "V", "V", "V", "V", "V", "V", "V", "V", "V", "V", "V", "V", "V", "V", "V", "V", "V", "V", "V", "V", "V", "V", "V", "V", "V"], "positions_angstrom": [[-1.832, 7.185, 5.5], [-1.832, 10.779, 5.5], [-5.426, 10.779, 5.5], [1.761, 3.592, 5.5], [-1.832, 3.592, 5.5], [-3.631, 7.185, 6.444], [-3.631, 10.779, 6.444], [3.556, 3.592, 6.444], [-0.037, 3.592, 6.444], [-0.037, 7.185, 6.444], [-3.624, 8.982, 7.387], [-3.624, 12.576, 7.387], [-0.031, 1.795, 7.387], [-0.031, 5.389, 7.387], [-0.031, 8.982, 7.387], [-1.818, 7.186, 8.101], [-1.818, 10.779, 8.101], [-5.412, 10.779, 8.101], [1.775, 3.592, 8.101], [-1.818, 3.592, 8.101], [-1.796, 8.983, 9.085], [-5.389, 8.983, 9.085], [-5.389, 12.576, 9.085], [1.798, 5.389, 9.085], [-1.796, 5.389, 9.085], [-3.594, 8.984, 10.118], [-3.594, 12.577, 10.118], [0.0, 1.797, 10.118], [0.0, 5.39, 10.118], [-3.594, 5.39, 10.118], [-1.806, 7.195, 10.704], [-1.796, 10.78, 10.652], [-5.398, 10.789, 10.659], [1.798, 3.593, 10.7], [-1.808, 3.578, 10.734], [-3.608, 7.184, 11.718], [-3.589, 10.797, 11.656], [-3.58, 14.406, 11.714], [0.011, 3.614, 11.712], [-0.022, 7.169, 11.736], [-3.634, 9.037, 12.747], [-3.612, 12.565, 12.747], [-0.004, 1.82, 12.776], [-0.167, 5.371, 12.673], [-0.066, 8.986, 12.762], [-1.882, 7.212, 13.327], [-1.776, 10.83, 13.188], [-5.47, 10.772, 13.197], [1.774, 3.614, 13.318], [-1.926, 3.557, 13.406], [-1.96, 9.086, 14.202], [-5.416, 9.004, 14.278], [1.912, 1.733, 14.207], [1.917, 5.37, 14.334], [-1.908, 5.406, 14.267], [-3.556, 8.243, 15.403], [-3.695, 13.383, 15.396], [0.26, 1.928, 15.533], [-0.008, 5.391, 15.144], [-0.314, 8.89, 15.525], [3.243, 7.855, 16.762], [2.584, 5.367, 17.053], [5.438, 6.405, 16.836], [0.961, 9.073, 17.02], [3.881, 10.179, 16.752], [-0.411, 13.248, 16.786], [-1.048, 10.677, 16.699], [1.69, 11.613, 16.83], [-2.605, 14.528, 16.703], [0.348, 15.559, 16.785], [4.606, 8.286, 18.897], [3.95, 5.788, 18.919], [3.236, 3.267, 18.861], [2.505, 9.749, 18.895], [1.757, 7.221, 18.93], [1.04, 13.69, 18.814], [0.286, 11.162, 18.857], [-0.424, 8.648, 18.911], [-1.106, 15.11, 18.815], [-1.831, 12.604, 18.846], [3.194, 7.756, 20.926], [2.475, 5.241, 20.926], [5.35, 6.319, 20.926], [1.038, 9.194, 20.926], [3.913, 10.272, 20.926], [-0.399, 13.146, 20.926], [-1.118, 10.631, 20.926], [1.757, 11.709, 20.926], [-2.556, 14.584, 20.926], [0.319, 15.662, 20.926], [4.632, 8.295, 23.03], [3.913, 5.78, 23.03], [3.194, 3.264, 23.03], [2.475, 9.733, 23.03], [1.757, 7.217, 23.03], [1.038, 13.686, 23.03], [0.319, 11.17, 23.03], [-0.399, 8.655, 23.03], [-1.118, 15.123, 23.03], [-1.837, 12.608, 23.03]]}, "notes_on_the_results": {"warnings": ["The ceramic's top, from which the height is taken, is at its highest O, and 0.21 Å above the bare face's. Of the atoms in its outer 1 Å, 2 of 5 O have risen by 0.21 to 0.22 Å, 1 of 5 O has sunk by 0.18 Å and 4 of 5 Zr have sunk by 0.11 to 0.17 Å. The rest have kept their heights within 0.1 Å."]}, "run_times": ["search of a film's placings with PET-MAD (100 atoms): 91 s on 16 vCPUs (AMD EPYC).", "r²SCAN+rVV10 relaxation of a slab, 5 runs (40 to 100 atoms): 29 to 365 s each on 16 vCPUs (AMD EPYC, Intel Xeon).", "r²SCAN+rVV10 levels of a slab (100 atoms): 48 s on 16 vCPUs (AMD EPYC)."]}